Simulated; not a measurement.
{"formula": "V4Pd5", "space_group": "I4/mmm", "property": "orbital make-up of the electronic states", "method": {"name": "r²SCAN, with Löwdin's projections of the states", "program": "our DFT code", "known_error": "In our tests on 61 crystals, our DFT code and VASP agreed within 0.05 eV on a centre and 1 point on a share nine times in ten, but another choice of orbitals often changes a share by 10 to 60% of itself, and typically moves a centre by 0.1 eV, or by 0.3 for an early metal's d and 0.7 for a metal's p."}, "notes": ["Our DFT code projects the states on free atoms' orbitals, made orthogonal by Löwdin's method, and our own script averages over energy, so counts and shares are approximate.", "A shell's centre is the mean energy of the middle 80% of its filled states, over all its element's atoms, and its marks are the means around their 10% and 90% points. Its count includes its share of the bonds, so a formally empty shell has one too.", "Energies are from the Fermi level, and states are counted down to −12 eV, or −17 for V 3d. A shell may have gaps between its marks, so its centre is a mean and needn't be a level. Weight in a distant band can pull a mark far out, and the centre too.", "Densities of states are of both spins, and are converged to about 5%, except beside narrow peaks and in dips. Those at the Fermi level are averaged over about 0.1 eV, so beside a steep edge they take in its tail.", "The rest of the states lies in shells that aren't named, such as most elements' outer s, or in no orbital, as between the atoms. Most metals' empty p shells aren't projected on, so their neighbours' counts and shares take in part of that weight.", "The remaining notes are on the crystal's structure and ground state.", "r²SCAN can give a metal moments that are too large, or that the real one lacks, and can choose the wrong order.", "r²SCAN's large moments on V made several metals' volumes over 5% too large in our tests."], "caution": "The crystal's structure or ground state is in some doubt; see the notes after the results.", "values": {"filled_shells": {"V 3d": {"electrons_per_atom": 3.8, "centre_eV": -1.77, "lower_mark_eV": -4.4, "upper_mark_eV": -0.3}, "Pd 4d": {"electrons_per_atom": 9.3, "centre_eV": -3.43, "lower_mark_eV": -5.1, "upper_mark_eV": -1.4}}, "states_at_the_fermi_level_per_eV_per_atom": 0.64, "mean_states_per_eV_per_atom_in_ranges_from_the_fermi_level": {"−1.5 to 0 eV": 0.93, "−0.3 to 0 eV": 0.76, "0 to 0.3 eV": 0.77, "0 to 1.5 eV": 1.01}, "shares_at_the_fermi_level_percent": {"V 3d": 66, "Pd 4d": 18, "the rest": 16}, "states_at_the_fermi_level_per_eV_per_atom_of_its_element": {"V 3d": 0.95, "Pd 4d": 0.21}}, "structure": {"cell": {"a": 8.263, "c": 3.806}, "sites": [["V", "8i", 0.3355, 0, 0], ["Pd", "2a", 0, 0, 0], ["Pd", "8h", 0.3318, 0.3318, 0]], "relaxed_in": "r²SCAN", "starting_structure": "a calculated one from the Alexandria database"}, "ground_state": {"method": "r²SCAN", "program": "our DFT code", "energy_above_hull_meV_per_atom": 42, "magnetic_order": "antiferromagnetic"}, "notes_on_the_results": {"notes": ["Within 1.5 eV of the Fermi level the density of states, per eV and atom and averaged over about 0.1 eV, is highest (1.43) at +1.40 eV. Within 1.5 eV of the Fermi level it is lowest (0.61) at −0.05 eV.", "The remaining notes are on the crystal's structure and ground state.", "A non-collinear magnetic order, of which none was calculated, is likely to be lower.", "In its magnetic order, a distortion shifts atoms by up to 0.02 Å, which is averaged out in the structure that is given."]}, "run_times": {"this_property": ["Our DFT code, r²SCAN single point with density of states (18 atoms, 180 k-points, 1,210-point k-mesh for the density of states, spin-polarised): 3.9 min on 16 vCPUs (AMD EPYC)."]}}